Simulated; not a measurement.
{"formula": "LaMgB5O10", "space_group": "P2_1/c", "property": "relaxed structure and formation energy", "method": {"name": "r²SCAN", "program": "dft", "known_error": "On oxides and halides in our tests, it missed measured formation enthalpies by 0.07 eV per atom and volumes by 1% on average. Its competing phases and elements may have used any of our builds. Put on one zero, their energies agreed within 0.13 meV per atom in nine of ten, but about one magnetic run in fifty ended in another state."}, "notes": ["A learned potential took the relaxation's first steps, and DFT finished it. No distortion of lower symmetry was looked for, except any that an order of spins or orbitals brings, so the crystal may be unstable against one.", "The hull is built from a list of measured and predicted phases of these elements, in the same method. Most of those were relaxed by a learned potential and then loosely by DFT, which in a few left the potential's cell as it was.", "A label such as B1 counts that element's sites, in the structure's order.", "Our list of phases has no other structure of this formula, so none was compared.", "The gap in r²SCAN is typically 20 to 30% too narrow, by our tests."], "structure": {"cell": {"a": 8.815, "b": 7.611, "c": 12.689, "beta": 131.69}, "sites": [["La", "4e", 0.0514, 0.1887, 0.2348], ["Mg", "4e", 0.4889, 0.5872, 0.8793], ["B", "4e", 0.0984, 0.6707, 0.6116], ["B", "4e", 0.1594, 0.5934, 0.0103], ["B", "4e", 0.2683, 0.0335, 0.0517], ["B", "4e", 0.3582, 0.585, 0.2702], ["B", "4e", 0.4881, 0.1851, 0.9159], ["O", "4e", 0.0318, 0.7201, 0.9927], ["O", "4e", 0.0811, 0.1043, 0.9137], ["O", "4e", 0.1238, 0.5346, 0.8954], ["O", "4e", 0.2187, 0.7237, 0.243], ["O", "4e", 0.233, 0.5226, 0.6454], ["O", "4e", 0.318, 0.627, 0.5101], ["O", "4e", 0.3247, 0.5373, 0.1424], ["O", "4e", 0.327, 0.0771, 0.8166], ["O", "4e", 0.4367, 0.1559, 0.1237], ["O", "4e", 0.4392, 0.1524, 0.4314]], "relaxed_in": "r²SCAN", "before_relaxation": {"source": "a measured one from the Crystallography Open Database", "space_group": "P2_1/c", "cell": {"a": 8.807, "b": 7.611, "c": 12.731, "beta": 131.52}, "sites": [["La", "4e", 0.0514, 0.1885, 0.2341], ["Mg", "4e", 0.4908, 0.587, 0.8806], ["B", "4e", 0.0975, 0.6706, 0.6113], ["B", "4e", 0.1601, 0.5933, 0.0104], ["B", "4e", 0.269, 0.0335, 0.052], ["B", "4e", 0.3581, 0.5851, 0.2705], ["B", "4e", 0.4884, 0.1844, 0.9159], ["O", "4e", 0.0313, 0.7205, 0.9928], ["O", "4e", 0.0817, 0.1048, 0.913], ["O", "4e", 0.1254, 0.5338, 0.8959], ["O", "4e", 0.2199, 0.726, 0.2446], ["O", "4e", 0.2318, 0.5232, 0.6455], ["O", "4e", 0.3171, 0.6277, 0.5107], ["O", "4e", 0.3249, 0.5371, 0.1431], ["O", "4e", 0.3259, 0.0772, 0.8161], ["O", "4e", 0.4366, 0.1554, 0.1235], ["O", "4e", 0.4379, 0.1505, 0.4307]]}}, "values": {"formation_energy_eV_per_atom": -2.912, "energy_above_hull_meV_per_atom": 0, "cohesive_energy_eV_per_atom": 6.74, "band_gap_eV": 5.63, "gap_is_direct": false, "least_direct_gap_eV": 5.65, "density_g_per_cm3": 3.94, "volume_Å3_per_atom": 9.35, "magnetic_order": "none", "dimensions_of_bonding": 3, "is_polar": false, "nearest_neighbours_Å": {"B–O": 1.35, "Mg–O": 2.07, "La–O": 2.39}, "neighbours": {"La": "10 O (9 at 2.39 to 2.65 and 1 at 2.98 Å) [1 more O at 3.57 Å]", "Mg": "7 O (6 at 2.07 to 2.29 and 1 at 2.78 Å)", "B1, B3 and B4": "4 O at 1.45 to 1.51 Å", "B2 and B5": "3 O at 1.35 to 1.38 Å", "O1, O6 and O8": "2 B at 1.37 to 1.51 Å (120 to 123° apart) and 1 La at 2.56 to 2.65 Å", "O2": "2 B at 1.48 and 1.50 Å (124° apart) and 2 La at 2.63 and 2.64 Å", "O3": "1 B at 1.35 Å, 2 La at 2.39 and 2.48 Å and 1 Mg at 2.78 Å", "O4": "2 B at 1.48 Å (121° apart), 1 Mg at 2.29 Å and 1 La at 2.59 Å", "O5": "2 B at 1.48 Å (123° apart), 1 Mg at 2.29 Å and 1 La at 2.98 Å", "O7 and O9": "2 B at 1.37 to 1.49 Å (118 to 123° apart) and 1 Mg at 2.07 Å", "O10": "1 B at 1.37 Å, 2 Mg at 2.08 and 2.10 Å and 1 La at 2.58 Å"}, "shortest_distances_of_other_pairs_Å": {"Mg–B": 2.71, "La–B": 2.86, "Mg–Mg": 3.22, "La–Mg": 3.64, "La–La": 3.99}, "lowest_mixture_of_other_formulas": [{"formula": "La4B14O27", "space_group": "C2/c", "share_of_atoms": 0.441, "formation_energy_eV_per_atom": -2.945, "structure_is_from": "the Materials Project"}, {"formula": "LaB5O9", "space_group": "P2_1/c", "share_of_atoms": 0.294, "formation_energy_eV_per_atom": -2.86, "structure_is_from": "the Materials Project"}, {"formula": "Mg2B2O5", "space_group": "P2_1/c", "share_of_atoms": 0.265, "formation_energy_eV_per_atom": -2.85, "structure_is_from": "the Materials Project"}], "energy_above_that_mixture_meV_per_atom": -17}, "measured": ["Measured at an unlisted temperature: a = 8.807 Å, b = 7.611 Å, c = 12.731 Å and β = 131.52° (Saubat et al., Journal of Solid State Chemistry, 1980; COD 1511549). The relaxed volume is 0.5% smaller. In the measured cell, the relaxed fractional coordinates put every atom within 0.03 Å of its measured place.", "Measured: volume 9.40 Å³/atom (diffraction)."], "notes_on_the_results": {"notes": ["Through its 10 O, La shares edges with 2 La, 2 Mg and 5 B, and corners with 2 Mg and 7 B. Through its 7 O, Mg shares edges with 2 La, 1 Mg and 3 B, and corners with 2 La and 5 B. Through its 3 to 4 O, each B shares edges with 0 to 2 La and 0 to 1 Mg, and corners with 1 to 2 La, 0 to 2 Mg and 2 to 4 B (B–O–B 118 to 124°).", "The formation energy is relative to double hcp La, hcp Mg, α-rhombohedral B and O₂ molecules.", "The relaxed crystal is itself among the listed phases, one from the Materials Project, and the Materials Project or the COD lists a sample in its space group.", "No moments survive from a start with parallel spins.", "The band gap is indirect, from the zone-boundary point k = (0.5, 0.5, 0) to the zone-boundary point k = (0.5, 0, 0). The least direct gap lies at a point near k = (0.47, 0.33, 0). Here k is in the reciprocal axes of the conventional cell."]}, "run_times": {"relaxation_and_ground_state": ["The learned potential PET-MAD, first guess at the structure, which DFT may not use (68 atoms): 22 s on 4 vCPUs (Intel Xeon).", "r²SCAN single point, 2 runs (68 atoms): 22 s (75 k-points) and 27 s (3×3×3 k-mesh, spin-polarised) on 16 vCPUs (AMD EPYC).", "r²SCAN relaxation (68 atoms, 3×3×3 k-mesh, 5 steps): 23 s on 16 vCPUs (AMD EPYC).", "r²SCAN single point with band energies, 3 runs (68 atoms, 3×3×3 k-mesh): from 19 s (bands at 11 k-points) to 75 s (bands at 49 k-points) on 16 vCPUs (AMD EPYC), summing to 2.5 min.", "Together these used 61 vCPU-minutes."]}}